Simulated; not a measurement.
{"formula": "K2Ce2SnSe6", "space_group": "C2/m", "property": "refractive index and optical absorption", "method": {"name": "r²SCAN+rVV10 by independent particles, moved to HSE06's gap, without excitons, local fields, phonons or spin–orbit coupling", "program": "dft", "known_error": "In our tests on 54 crystals with direct gaps over 1.2 eV, it missed the refractive index measured below the gap by 3% on average, while Abbe numbers were about a quarter too high, and absorption near the edge was often only half the measured."}, "notes": ["The onsets share the error of HSE06's gap. In our three tests on gaps that end in an empty f level, HSE06 without spin–orbit coupling lay 0 to 1.1 eV above the measured optical gap.", "Coordinates of k are in the reciprocal axes of the conventional cell.", "The remaining notes are on the crystal's structure and ground state.", "r²SCAN leaves the 4f electron of trivalent Ce at the Fermi level, which can make an insulator a metal. A partly filled 4f shell has several states in r²SCAN, and a calculation can end in one that is up to 0.1 eV per atom above the lowest."], "caution": "Some of these results are doubtful; see the notes after them.", "values": {"refractive_index_at_long_wavelengths": 2.71, "electronic_permittivity": 7.33, "refractive_index_at_589_nm": 2.69, "refractive_index_at_589_nm_by_polarisation": {"nearly perpendicular to the ab plane": 2.53, "along b": 2.75, "at 4° from a": 2.8}, "birefringence_at_long_wavelengths": 0.586, "birefringence_at_589_nm": 0.271, "abbe_number": null, "onset_of_direct_absorption_at_1_per_μm_eV": 1.26, "onset_above_band_gap_eV": 0.13, "onset_of_direct_absorption_at_10_per_μm_eV": 1.71, "direct_absorption_at_589_nm_per_μm": 0.18, "efficiency_of_an_ideal_solar_cell_0.5_μm_thick_by_direct_absorption_percent": 25.3}, "structure": {"cell": {"a": 7.361, "b": 12.771, "c": 7.887, "beta": 107.21}, "sites": [["K", "4g", 0, 0.1613, 0], ["Ce", "4h", 0, 0.3341, 0.5], ["Sn", "2c", 0, 0, 0.5], ["Se", "4i", 0.2788, 0, 0.2948], ["Se", "8j", 0.2365, 0.173, 0.7037]], "relaxed_in": "r²SCAN+rVV10", "starting_structure": "a calculated one from the Alexandria database"}, "ground_state": {"method": "r²SCAN+rVV10", "program": "dft", "energy_above_hull_meV_per_atom": 75, "magnetic_order": "none"}, "notes_on_the_results": {"notes": ["Every transition is moved up by 0.65 eV, which makes the least direct gap 1.13 eV, as in HSE06. That is also its band gap.", "The transition across r²SCAN+rVV10's least direct gap, at the zone-boundary point k = (0, 0, 0.5), is forbidden or nearly so: its Kane energy 2|p|²/m is under 0.01 eV. No transition at that point up to 3.0 eV higher has a mean Kane energy of 1 eV.", "Some polarisation reaches 1 per μm at 1.26 eV, and at 1.66 eV all of them do, a spread of 0.41 eV. The first polarisation lies along a and the last perpendicular to the ab plane, 88° apart.", "Up to 8 eV, the mean ε₂, smoothed by 0.1 eV, has 6 peaks, of which the lowest in energy and the most prominent are 7.6 at 1.8 eV, 6.4 at 4.1 eV, 7.7 at 4.7 eV and 8.1 at 6.1 eV.", "Light of 589 nm lies above the direct gap, so the index there is the real part of a complex one, which we haven't tested and which can change fast with the wavelength. The mean index rises by 1.9440 from 656 to 486 nm, for an Abbe number of 0.9, which doesn't count, since the crystal absorbs at or near those wavelengths.", "Sunlight (AM1.5G) offers 43.4 mA/cm² above the band gap of 1.13 eV, of which a film 500 nm thick on a mirror, with no reflection at its front, absorbs 33.2. With only the radiative loss of a perfect absorber with that gap, a film's efficiency would be 25.3%. That is as uncertain as the absorption near the edge.", "The shift exceeds the gap that it corrects, so the strength of the absorption near the edge is uncertain. r²SCAN+rVV10 misplaces the f levels of Ce, so the transitions from or to them are unreliable.", "Spin–orbit coupling, which is left out, narrows the least direct gap by 0.15 eV, and may move the onsets by as much.", "The remaining notes are on the crystal's structure and ground state.", "In r²SCAN+rVV10, a gap as narrow as this crystal's is often half the real one, or less.", "Its Ce comes out tetravalent, with no moment, which is doubtful in a compound without N, O, F or Cl: in our tests Ce was trivalent in all 30 such compounds that had a gap and a measured structure, though most of their formulas ask for that. So the real crystal, if it exists, may have moments on Ce, and then a narrower gap or none, whatever the method's usual error."]}, "run_times": {"this_property": ["HSE06 single point with band energies (11 atoms, 45 k-points, bands at 5 k-points): 10 min on 16 vCPUs (Intel Xeon).", "r²SCAN+rVV10 single point with independent-particle optics (11 atoms, 100 k-points, 162 bands, k·p interpolation between the k-points): 1.8 min on 16 vCPUs (Intel Xeon).", "r²SCAN+rVV10 single point with independent-particle optics (11 atoms, 100 k-points, 1 k-point for the optics, 39 empty bands): 33 s on 16 vCPUs (AMD EPYC).", "Together these used 3.4 vCPU-hours."]}}